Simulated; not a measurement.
{"series": "exchange with a surface group, as the crystal changes (reaction: H₂(g) + Cl* → H* + HCl(g); face: (001)-2×1; cover of the other sites: Cl; strain: that of growth on Si; at a surface Si atom)", "what_changes": "the crystal", "about": "These values are gathered from the members' own records, and the series may have further members that aren't given here. A pair of members is compared in the methods that have both. The methods disagree on it if two put it in opposite orders, each by more than any stated margin, and it's otherwise too close to tell if one is within that margin. Signs are counted likewise. A percentage is null where the mean size is within the margin. Agreement between methods doesn't show that they're right.", "quantities": [{"quantity": "the barrier from the lowest earlier minimum on the surface to the saddle, in eV", "methods_and_checks": ["Plane-wave PAW DFT on slabs in the DFT code, with no zero-point terms. A learned potential proposed the structures, r²SCAN+rVV10 converged them, and any other method is a single point on those. This sort of step hasn't been checked against measurements. Where 17 of our saddles' energies from the gas were set against experiments, mostly for small molecules on silicon and metals, r²SCAN+rVV10 was off by 0.38 eV on average (70% of their mean size), and too low in 16. On the same structures the error was 0.30 eV (55%) in rev-vdW-DF2, 0.28 eV (51%) in RPBE. RPBE has no dispersion term, so can put a state that dispersion binds, as it does a large adsorbed molecule, far too high. The methods' agreement is therefore also counted without it. A value “on a cluster” is a hybrid's on the slab, corrected to the named method on a cluster that is cut from it, and so isn't independent of that hybrid's."], "members": [{"member": "Si", "r²SCAN+rVV10": 1.99, "CCSD(T) on a cluster": 2.16, "HSE06-D3(BJ)": 1.99, "rev-vdW-DF2": 1.94, "RPBE": 2.33, "ωB97M-V": 2.08}, {"member": "Si₀.₅Ge₀.₅", "r²SCAN+rVV10": 1.95, "CCSD(T) on a cluster": 2.15, "HSE06-D3(BJ)": 1.96, "rev-vdW-DF2": 1.9, "RPBE": 2.28, "ωB97M-V": 2.07}, {"member": "Si₀.₇₅Ge₀.₂₅", "r²SCAN+rVV10": 1.98, "CCSD(T) on a cluster": 2.18, "HSE06-D3(BJ)": 1.99, "rev-vdW-DF2": 1.94, "RPBE": 2.32, "ωB97M-V": 2.1}], "agreement": {"margin": 0.03, "all methods but CCSD(T) on a cluster and RPBE": {"on_each_member's_sign": {"agree": 3, "disagree": 0}, "on_each_pair's_order": {"agree": 0, "disagree": 0, "too_close_to_tell": 3}}, "all methods": {"on_each_member's_sign": {"agree": 3, "disagree": 0}, "on_each_pair's_order": {"agree": 0, "disagree": 0, "too_close_to_tell": 3}}, "HSE06-D3(BJ) against r²SCAN+rVV10": {"on_each_member's_sign": {"agree": 3, "disagree": 0}, "on_each_pair's_order": {"agree": 0, "disagree": 0, "too_close_to_tell": 3}, "mean_difference": 0.00667, "mean_absolute_difference_as_percent_of_the_mean_size": 0.3, "mean_absolute_difference_in_changes_between_members_as_percent_of_their_mean_size": null}, "rev-vdW-DF2 against r²SCAN+rVV10": {"on_each_member's_sign": {"agree": 3, "disagree": 0}, "on_each_pair's_order": {"agree": 1, "disagree": 0, "too_close_to_tell": 2}, "mean_difference": -0.0467, "mean_absolute_difference_as_percent_of_the_mean_size": 2.4, "mean_absolute_difference_in_changes_between_members_as_percent_of_their_mean_size": null}, "ωB97M-V against r²SCAN+rVV10": {"on_each_member's_sign": {"agree": 3, "disagree": 0}, "on_each_pair's_order": {"agree": 0, "disagree": 0, "too_close_to_tell": 3}, "mean_difference": 0.11, "mean_absolute_difference_as_percent_of_the_mean_size": 5.6, "mean_absolute_difference_in_changes_between_members_as_percent_of_their_mean_size": null}, "CCSD(T) on a cluster against r²SCAN+rVV10": {"on_each_member's_sign": {"agree": 3, "disagree": 0}, "on_each_pair's_order": {"agree": 0, "disagree": 0, "too_close_to_tell": 3}, "mean_difference": 0.19, "mean_absolute_difference_as_percent_of_the_mean_size": 9.6, "mean_absolute_difference_in_changes_between_members_as_percent_of_their_mean_size": null}, "RPBE against r²SCAN+rVV10": {"on_each_member's_sign": {"agree": 3, "disagree": 0}, "on_each_pair's_order": {"agree": 1, "disagree": 0, "too_close_to_tell": 2}, "mean_difference": 0.337, "mean_absolute_difference_as_percent_of_the_mean_size": 17.1, "mean_absolute_difference_in_changes_between_members_as_percent_of_their_mean_size": null}}}, {"quantity": "the largest rise on the whole way from the reactants to the products, any desorption included, in eV", "methods_and_checks": ["Plane-wave PAW DFT on slabs in the DFT code, with no zero-point terms. A learned potential proposed the structures, r²SCAN+rVV10 converged them, and any other method is a single point on those. This sort of step hasn't been checked against measurements. Where 17 of our saddles' energies from the gas were set against experiments, mostly for small molecules on silicon and metals, r²SCAN+rVV10 was off by 0.38 eV on average (70% of their mean size), and too low in 16. On the same structures the error was 0.30 eV (55%) in rev-vdW-DF2, 0.28 eV (51%) in RPBE. RPBE has no dispersion term, so can put a state that dispersion binds, as it does a large adsorbed molecule, far too high. The methods' agreement is therefore also counted without it. A value “on a cluster” is a hybrid's on the slab, corrected to the named method on a cluster that is cut from it, and so isn't independent of that hybrid's."], "members": [{"member": "Si", "r²SCAN+rVV10": 1.99, "CCSD(T) on a cluster": 2.16, "HSE06-D3(BJ)": 1.99, "rev-vdW-DF2": 1.94, "RPBE": 2.33, "ωB97M-V": 2.08}, {"member": "Si₀.₅Ge₀.₅", "r²SCAN+rVV10": 1.95, "CCSD(T) on a cluster": 2.15, "HSE06-D3(BJ)": 1.96, "rev-vdW-DF2": 1.9, "RPBE": 2.28, "ωB97M-V": 2.07}, {"member": "Si₀.₇₅Ge₀.₂₅", "r²SCAN+rVV10": 1.98, "CCSD(T) on a cluster": 2.18, "HSE06-D3(BJ)": 1.99, "rev-vdW-DF2": 1.94, "RPBE": 2.32, "ωB97M-V": 2.1}], "agreement": {"margin": 0.03, "all methods but CCSD(T) on a cluster and RPBE": {"on_each_member's_sign": {"agree": 3, "disagree": 0}, "on_each_pair's_order": {"agree": 0, "disagree": 0, "too_close_to_tell": 3}}, "all methods": {"on_each_member's_sign": {"agree": 3, "disagree": 0}, "on_each_pair's_order": {"agree": 0, "disagree": 0, "too_close_to_tell": 3}}, "HSE06-D3(BJ) against r²SCAN+rVV10": {"on_each_member's_sign": {"agree": 3, "disagree": 0}, "on_each_pair's_order": {"agree": 0, "disagree": 0, "too_close_to_tell": 3}, "mean_difference": 0.00667, "mean_absolute_difference_as_percent_of_the_mean_size": 0.3, "mean_absolute_difference_in_changes_between_members_as_percent_of_their_mean_size": null}, "rev-vdW-DF2 against r²SCAN+rVV10": {"on_each_member's_sign": {"agree": 3, "disagree": 0}, "on_each_pair's_order": {"agree": 1, "disagree": 0, "too_close_to_tell": 2}, "mean_difference": -0.0467, "mean_absolute_difference_as_percent_of_the_mean_size": 2.4, "mean_absolute_difference_in_changes_between_members_as_percent_of_their_mean_size": null}, "ωB97M-V against r²SCAN+rVV10": {"on_each_member's_sign": {"agree": 3, "disagree": 0}, "on_each_pair's_order": {"agree": 0, "disagree": 0, "too_close_to_tell": 3}, "mean_difference": 0.11, "mean_absolute_difference_as_percent_of_the_mean_size": 5.6, "mean_absolute_difference_in_changes_between_members_as_percent_of_their_mean_size": null}, "CCSD(T) on a cluster against r²SCAN+rVV10": {"on_each_member's_sign": {"agree": 3, "disagree": 0}, "on_each_pair's_order": {"agree": 0, "disagree": 0, "too_close_to_tell": 3}, "mean_difference": 0.19, "mean_absolute_difference_as_percent_of_the_mean_size": 9.6, "mean_absolute_difference_in_changes_between_members_as_percent_of_their_mean_size": null}, "RPBE against r²SCAN+rVV10": {"on_each_member's_sign": {"agree": 3, "disagree": 0}, "on_each_pair's_order": {"agree": 1, "disagree": 0, "too_close_to_tell": 2}, "mean_difference": 0.337, "mean_absolute_difference_as_percent_of_the_mean_size": 17.1, "mean_absolute_difference_in_changes_between_members_as_percent_of_their_mean_size": null}}}, {"quantity": "the saddle's energy from the gas, in eV", "methods_and_checks": ["Plane-wave PAW DFT on slabs in the DFT code, with no zero-point terms. A learned potential proposed the structures, r²SCAN+rVV10 converged them, and any other method is a single point on those. This sort of step hasn't been checked against measurements. Where 17 of our saddles' energies from the gas were set against experiments, mostly for small molecules on silicon and metals, r²SCAN+rVV10 was off by 0.38 eV on average (70% of their mean size), and too low in 16. On the same structures the error was 0.30 eV (55%) in rev-vdW-DF2, 0.28 eV (51%) in RPBE. RPBE has no dispersion term, so can put a state that dispersion binds, as it does a large adsorbed molecule, far too high. The methods' agreement is therefore also counted without it. A value “on a cluster” is a hybrid's on the slab, corrected to the named method on a cluster that is cut from it, and so isn't independent of that hybrid's."], "members": [{"member": "Si", "r²SCAN+rVV10": 1.96, "CCSD(T) on a cluster": 2.12, "HSE06-D3(BJ)": 1.94, "rev-vdW-DF2": 1.9, "RPBE": 2.34, "ωB97M-V": 2.04}, {"member": "Si₀.₅Ge₀.₅", "r²SCAN+rVV10": 1.92, "CCSD(T) on a cluster": 2.11, "HSE06-D3(BJ)": 1.9, "rev-vdW-DF2": 1.86, "RPBE": 2.29, "ωB97M-V": 2.02}, {"member": "Si₀.₇₅Ge₀.₂₅", "r²SCAN+rVV10": 1.95, "CCSD(T) on a cluster": 2.14, "HSE06-D3(BJ)": 1.94, "rev-vdW-DF2": 1.9, "RPBE": 2.33, "ωB97M-V": 2.06}], "agreement": {"margin": 0.03, "all methods but CCSD(T) on a cluster and RPBE": {"on_each_member's_sign": {"agree": 3, "disagree": 0}, "on_each_pair's_order": {"agree": 0, "disagree": 0, "too_close_to_tell": 3}}, "all methods": {"on_each_member's_sign": {"agree": 3, "disagree": 0}, "on_each_pair's_order": {"agree": 0, "disagree": 0, "too_close_to_tell": 3}}, "HSE06-D3(BJ) against r²SCAN+rVV10": {"on_each_member's_sign": {"agree": 3, "disagree": 0}, "on_each_pair's_order": {"agree": 1, "disagree": 0, "too_close_to_tell": 2}, "mean_difference": -0.0167, "mean_absolute_difference_as_percent_of_the_mean_size": 0.9, "mean_absolute_difference_in_changes_between_members_as_percent_of_their_mean_size": null}, "rev-vdW-DF2 against r²SCAN+rVV10": {"on_each_member's_sign": {"agree": 3, "disagree": 0}, "on_each_pair's_order": {"agree": 1, "disagree": 0, "too_close_to_tell": 2}, "mean_difference": -0.0567, "mean_absolute_difference_as_percent_of_the_mean_size": 2.9, "mean_absolute_difference_in_changes_between_members_as_percent_of_their_mean_size": null}, "ωB97M-V against r²SCAN+rVV10": {"on_each_member's_sign": {"agree": 3, "disagree": 0}, "on_each_pair's_order": {"agree": 0, "disagree": 0, "too_close_to_tell": 3}, "mean_difference": 0.0967, "mean_absolute_difference_as_percent_of_the_mean_size": 5.0, "mean_absolute_difference_in_changes_between_members_as_percent_of_their_mean_size": null}, "CCSD(T) on a cluster against r²SCAN+rVV10": {"on_each_member's_sign": {"agree": 3, "disagree": 0}, "on_each_pair's_order": {"agree": 0, "disagree": 0, "too_close_to_tell": 3}, "mean_difference": 0.18, "mean_absolute_difference_as_percent_of_the_mean_size": 9.3, "mean_absolute_difference_in_changes_between_members_as_percent_of_their_mean_size": null}, "RPBE against r²SCAN+rVV10": {"on_each_member's_sign": {"agree": 3, "disagree": 0}, "on_each_pair's_order": {"agree": 1, "disagree": 0, "too_close_to_tell": 2}, "mean_difference": 0.377, "mean_absolute_difference_as_percent_of_the_mean_size": 19.4, "mean_absolute_difference_in_changes_between_members_as_percent_of_their_mean_size": null}}}, {"quantity": "the adsorption energy, in eV", "methods_and_checks": ["Plane-wave PAW DFT on slabs in the DFT code, with no zero-point terms. A learned potential proposed the structures, r²SCAN+rVV10 converged them, and any other method is a single point on those. This sort of step hasn't been checked against measurements. Where 17 of our saddles' energies from the gas were set against experiments, mostly for small molecules on silicon and metals, r²SCAN+rVV10 was off by 0.38 eV on average (70% of their mean size), and too low in 16. On the same structures the error was 0.30 eV (55%) in rev-vdW-DF2, 0.28 eV (51%) in RPBE. RPBE has no dispersion term, so can put a state that dispersion binds, as it does a large adsorbed molecule, far too high. The methods' agreement is therefore also counted without it. A value “on a cluster” is a hybrid's on the slab, corrected to the named method on a cluster that is cut from it, and so isn't independent of that hybrid's."], "members": [{"member": "Si", "r²SCAN+rVV10": -0.03, "CCSD(T) on a cluster": -0.04, "HSE06-D3(BJ)": -0.05, "rev-vdW-DF2": -0.04, "RPBE": 0.01, "ωB97M-V": -0.04}, {"member": "Si₀.₅Ge₀.₅", "r²SCAN+rVV10": -0.03, "CCSD(T) on a cluster": -0.04, "HSE06-D3(BJ)": -0.05, "rev-vdW-DF2": -0.04, "RPBE": 0.01, "ωB97M-V": -0.04}, {"member": "Si₀.₇₅Ge₀.₂₅", "r²SCAN+rVV10": -0.03, "CCSD(T) on a cluster": -0.04, "HSE06-D3(BJ)": -0.05, "rev-vdW-DF2": -0.04, "RPBE": 0.01, "ωB97M-V": -0.04}], "agreement": {"margin": 0.03, "all methods but CCSD(T) on a cluster and RPBE": {"on_each_member's_sign": {"agree": 0, "disagree": 0, "too_close_to_tell": 3}, "on_each_pair's_order": {"agree": 0, "disagree": 0, "too_close_to_tell": 3}}, "all methods": {"on_each_member's_sign": {"agree": 0, "disagree": 0, "too_close_to_tell": 3}, "on_each_pair's_order": {"agree": 0, "disagree": 0, "too_close_to_tell": 3}}, "HSE06-D3(BJ) against r²SCAN+rVV10": {"on_each_member's_sign": {"agree": 0, "disagree": 0, "too_close_to_tell": 3}, "on_each_pair's_order": {"agree": 0, "disagree": 0, "too_close_to_tell": 3}, "mean_difference": -0.02, "mean_absolute_difference_as_percent_of_the_mean_size": null, "mean_absolute_difference_in_changes_between_members_as_percent_of_their_mean_size": null}, "rev-vdW-DF2 against r²SCAN+rVV10": {"on_each_member's_sign": {"agree": 0, "disagree": 0, "too_close_to_tell": 3}, "on_each_pair's_order": {"agree": 0, "disagree": 0, "too_close_to_tell": 3}, "mean_difference": -0.01, "mean_absolute_difference_as_percent_of_the_mean_size": null, "mean_absolute_difference_in_changes_between_members_as_percent_of_their_mean_size": null}, "ωB97M-V against r²SCAN+rVV10": {"on_each_member's_sign": {"agree": 0, "disagree": 0, "too_close_to_tell": 3}, "on_each_pair's_order": {"agree": 0, "disagree": 0, "too_close_to_tell": 3}, "mean_difference": -0.01, "mean_absolute_difference_as_percent_of_the_mean_size": null, "mean_absolute_difference_in_changes_between_members_as_percent_of_their_mean_size": null}, "CCSD(T) on a cluster against r²SCAN+rVV10": {"on_each_member's_sign": {"agree": 0, "disagree": 0, "too_close_to_tell": 3}, "on_each_pair's_order": {"agree": 0, "disagree": 0, "too_close_to_tell": 3}, "mean_difference": -0.01, "mean_absolute_difference_as_percent_of_the_mean_size": null, "mean_absolute_difference_in_changes_between_members_as_percent_of_their_mean_size": null}, "RPBE against r²SCAN+rVV10": {"on_each_member's_sign": {"agree": 0, "disagree": 0, "too_close_to_tell": 3}, "on_each_pair's_order": {"agree": 0, "disagree": 0, "too_close_to_tell": 3}, "mean_difference": 0.04, "mean_absolute_difference_as_percent_of_the_mean_size": null, "mean_absolute_difference_in_changes_between_members_as_percent_of_their_mean_size": null}}}, {"quantity": "the reaction energy, in eV", "methods_and_checks": ["Plane-wave PAW DFT on slabs in the DFT code, with no zero-point terms. A learned potential proposed the structures, r²SCAN+rVV10 converged them, and any other method is a single point on those. This sort of step hasn't been checked against measurements. Where 17 of our saddles' energies from the gas were set against experiments, mostly for small molecules on silicon and metals, r²SCAN+rVV10 was off by 0.38 eV on average (70% of their mean size), and too low in 16. On the same structures the error was 0.30 eV (55%) in rev-vdW-DF2, 0.28 eV (51%) in RPBE. RPBE has no dispersion term, so can put a state that dispersion binds, as it does a large adsorbed molecule, far too high. The methods' agreement is therefore also counted without it. A value “on a cluster” is a hybrid's on the slab, corrected to the named method on a cluster that is cut from it, and so isn't independent of that hybrid's."], "members": [{"member": "Si", "r²SCAN+rVV10": 0.78, "CCSD(T) on a cluster": 0.7, "HSE06-D3(BJ)": 0.75, "rev-vdW-DF2": 0.77, "RPBE": 0.49, "ωB97M-V": 0.73}, {"member": "Si₀.₅Ge₀.₅", "r²SCAN+rVV10": 0.77, "CCSD(T) on a cluster": 0.69, "HSE06-D3(BJ)": 0.74, "rev-vdW-DF2": 0.76, "RPBE": 0.49, "ωB97M-V": 0.72}, {"member": "Si₀.₇₅Ge₀.₂₅", "r²SCAN+rVV10": 0.77, "CCSD(T) on a cluster": 0.7, "HSE06-D3(BJ)": 0.74, "rev-vdW-DF2": 0.76, "RPBE": 0.49, "ωB97M-V": 0.72}], "agreement": {"margin": 0.03, "all methods but CCSD(T) on a cluster and RPBE": {"on_each_member's_sign": {"agree": 3, "disagree": 0}, "on_each_pair's_order": {"agree": 0, "disagree": 0, "too_close_to_tell": 3}}, "all methods": {"on_each_member's_sign": {"agree": 3, "disagree": 0}, "on_each_pair's_order": {"agree": 0, "disagree": 0, "too_close_to_tell": 3}}, "HSE06-D3(BJ) against r²SCAN+rVV10": {"on_each_member's_sign": {"agree": 3, "disagree": 0}, "on_each_pair's_order": {"agree": 0, "disagree": 0, "too_close_to_tell": 3}, "mean_difference": -0.03, "mean_absolute_difference_as_percent_of_the_mean_size": 3.9, "mean_absolute_difference_in_changes_between_members_as_percent_of_their_mean_size": null}, "rev-vdW-DF2 against r²SCAN+rVV10": {"on_each_member's_sign": {"agree": 3, "disagree": 0}, "on_each_pair's_order": {"agree": 0, "disagree": 0, "too_close_to_tell": 3}, "mean_difference": -0.01, "mean_absolute_difference_as_percent_of_the_mean_size": 1.3, "mean_absolute_difference_in_changes_between_members_as_percent_of_their_mean_size": null}, "ωB97M-V against r²SCAN+rVV10": {"on_each_member's_sign": {"agree": 3, "disagree": 0}, "on_each_pair's_order": {"agree": 0, "disagree": 0, "too_close_to_tell": 3}, "mean_difference": -0.05, "mean_absolute_difference_as_percent_of_the_mean_size": 6.5, "mean_absolute_difference_in_changes_between_members_as_percent_of_their_mean_size": null}, "CCSD(T) on a cluster against r²SCAN+rVV10": {"on_each_member's_sign": {"agree": 3, "disagree": 0}, "on_each_pair's_order": {"agree": 0, "disagree": 0, "too_close_to_tell": 3}, "mean_difference": -0.0767, "mean_absolute_difference_as_percent_of_the_mean_size": 9.9, "mean_absolute_difference_in_changes_between_members_as_percent_of_their_mean_size": null}, "RPBE against r²SCAN+rVV10": {"on_each_member's_sign": {"agree": 3, "disagree": 0}, "on_each_pair's_order": {"agree": 0, "disagree": 0, "too_close_to_tell": 3}, "mean_difference": -0.283, "mean_absolute_difference_as_percent_of_the_mean_size": 36.6, "mean_absolute_difference_in_changes_between_members_as_percent_of_their_mean_size": null}}}]}